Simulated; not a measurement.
{"subject": "Segregation of S in place of Al to the Σ9 (221)[1-10] symmetric tilt boundary of RuAl (CsCl type)", "series": ["Guests in place of Al at the Σ9 (221)[1-10] symmetric tilt boundary of RuAl (CsCl type), in which the guest changes", "S in place of Al at the grain boundaries of RuAl (CsCl type), in which the boundary changes"], "method": "Plane-wave PAW r²SCAN, at a cutoff of 450 eV, with no spin–orbit coupling, zero-point energy or entropy. The periodic cell has 144 sites and one guest for every 0.80 nm² of the boundary, 8.9 Å from its images. Its size is fixed, and its second boundary, whose atoms are held, is 12.2 Å away. The learned potential PET-MAD proposed forms at the boundary from 36 starts. r²SCAN relaxed 4 of those forms, mostly the likeliest to be lowest. The perfect crystal, in a cell of 128 sites, was searched likewise. Throughout, the perfect crystal included, the guest replaces one Al atom. It may prefer another sort of site, which isn't compared here. A guest beside a vacancy wasn't tried, and a large one may lie lower there. Relaxations ran to 0.015 eV/Å, looser than the program's default, on 5 k-points with a Gaussian smearing of 0.25 eV. Each energy is a single point on 30 k-points, at a smearing of 0.15 eV, with a search for lower electronic states, extrapolated to no smearing. In those the program solves a few k-points and interpolates to the rest, which isn't its default, and the search's trials take a coarser mesh. The other cells' meshes are about as dense. The other methods are such single points on r²SCAN's lowest structures, scaled to their own volume of RuAl: PBEsol (360 eV, lengths × 0.9975) and RPBE (360 eV, lengths × 1.0131). Neighbours are an element's atoms up to 1.25 times as far as its nearest. A segregation energy is a form's energy less that of the guest's lowest form in the perfect crystal, so a negative one means that the boundary binds it. Whether the guest would dissolve or precipitate isn't tested.", "known_errors": "In our tests on 6 cases in conducting compounds, twice the area moved the lowest segregation energy by 0.03 eV on average (3% of the mean size, and at most 0.05 eV), and the change in the work of separation by 0.02 eV on average (2% of the mean size, and at most 0.03 eV). Harder searches on other potentials found a form over 0.05 eV lower, in the bulk or at the boundary, in 1 of 20 random cases, and on the faces in 1 of 20. The wider cells were of NiAl, RuAl and TiN, the searches were in those, ZrN and TaN, and neither had a silicide or an antisite.", "lab_check": "Too few measurements could be compared to pass or fail our segregation energies in conducting compounds. Against the only one, a loosely measured free energy in NiAl, r²SCAN bound the guest too strongly, by 438% of the measured size.", "clean_boundary": {"method": "r²SCAN", "crystal": "CsCl type", "sigma": 9, "disorientation_deg": 38.94, "energy_J_m2": 1.582, "excess_volume_A": 0.28, "work_of_separation_J_m2": 3.98, "roomiest_hole_radius_A": 2.03, "roomiest_hole_radius_in_the_bulk_A": 1.67, "repeat_in_coincidence_cells": 1, "found_by": "A search of 1,009 trials on interatomic potentials, ranked by the learned PET-MAD, varied the grains' slide, the boundary's number of atoms and its repeat, at the crystal's composition. r²SCAN relaxed the lowest candidates, and this is the lowest of those that ended soundly, or the simplest that ties with it. Another form lies within 3% of its energy."}, "in_the_perfect_crystal": [{"form": "in place of Al", "r²SCAN": {"site_without_the_guest": {"neighbours": "8 Ru at a mean 2.58 Å and 6 Al at a mean 2.98 Å", "Voronoi_volume_A3": 13.3}, "guest_to_neighbours_A": {"Ru": [2.46, 2.46, 2.46, 2.46, 2.47, 2.47, 2.47, 2.47], "Al": [3.1, 3.1, 3.1, 3.1, 3.1, 3.1]}, "guest_Voronoi_volume_A3": 12.2, "largest_move_of_the_host_A": 0.12, "guest_Bader_charge_e": -0.59}}], "at_the_boundary": [{"form": "in place of Al, on the plane (the tightest site)", "such_places_per_nm2": 3.75, "r²SCAN": {"site_without_the_guest": {"neighbours": "6 Ru at a mean 2.48 Å and 5 Al at a mean 2.78 Å", "Voronoi_volume_A3": 12.7}, "guest_to_neighbours_A": {"Ru": [2.2, 2.2, 2.39, 2.41, 2.48, 2.48], "Al": [2.82, 2.83, 2.83, 2.83, 3.13]}, "guest_Voronoi_volume_A3": 12.0, "largest_move_of_the_host_A": 0.19, "guest_Bader_charge_e": -0.74, "segregation_energy_eV": -0.8}}, {"form": "in place of Al, 2.6 Å from the plane", "such_places_per_nm2": 7.49, "r²SCAN": {"site_without_the_guest": {"neighbours": "8 Ru at a mean 2.57 Å and 6 Al at a mean 3.13 Å", "Voronoi_volume_A3": 13.3}, "guest_to_neighbours_A": {"Ru": [2.33, 2.33, 2.34, 2.38, 2.38, 2.62, 2.62, 2.77], "Al": [3.02, 3.02, 3.02, 3.21]}, "guest_Voronoi_volume_A3": 12.2, "largest_move_of_the_host_A": 0.32, "guest_Bader_charge_e": -0.58, "segregation_energy_eV": -0.63}}, {"form": "in place of Al, 0.8 Å from the plane (the roomiest site)", "such_places_per_nm2": 3.75, "r²SCAN": {"site_without_the_guest": {"neighbours": "10 Ru at a mean 2.82 Å and 7 Al at a mean 3.35 Å", "Voronoi_volume_A3": 16.3}, "guest_off_that_site_A": 0.85, "guest_to_neighbours_A": {"Ru": [2.33, 2.36, 2.45, 2.45, 2.51, 2.52], "Al": [2.93, 2.94, 3.03, 3.13]}, "guest_Voronoi_volume_A3": 14.9, "largest_move_of_the_host_A": 0.18, "guest_Bader_charge_e": -0.6, "segregation_energy_eV": -0.18}}, {"form": "in place of Al, 1.7 Å from the plane", "such_places_per_nm2": 7.49, "r²SCAN": {"site_without_the_guest": {"neighbours": "7 Ru at a mean 2.60 Å and 7 Al at a mean 3.00 Å", "Voronoi_volume_A3": 14.1}, "guest_off_that_site_A": 0.31, "guest_to_neighbours_A": {"Ru": [2.28, 2.33, 2.33, 2.37, 2.42], "Al": [2.66, 2.88, 2.89, 3.04, 3.04]}, "guest_Voronoi_volume_A3": 13.3, "largest_move_of_the_host_A": 0.3, "guest_Bader_charge_e": -0.63, "segregation_energy_eV": 0.09}}], "lowest_form": {"segregation_energy_eV": {"r²SCAN": -0.8, "PBEsol": -0.81, "RPBE": -0.82}, "agreement": "The methods agree on the sign. In r²SCAN, PBEsol and RPBE the boundary binds the guest. They span 0.02 eV, or 2% of the largest."}, "cohesion": {"method": "The cell is parted at the weakest cut that was found for the clean boundary (others may be as weak) by 13 Å of vacuum, with a dipole correction, and relaxed. The change in the work of separation is the guest's energy on the faces less that in its lowest form at the boundary (Rice and Wang's measure), so a positive one strengthens it and a negative one embrittles it. This is ideal brittle parting, with no plasticity, and it matters only as far as the guest gathers there. r²SCAN relaxed 3 of the potential's forms on the faces.", "lab_check": "Too few measurements could be compared to pass or fail our changes to cohesion in conducting compounds. r²SCAN had the right sign for 0 of 2 guests that mechanical tests find to strengthen NiAl's boundaries, or for 2 of 2 with the guest left where the cut finds it. No other compound was checked.", "doubts": ["Some of these results are doubtful; see the notes after them."], "with_the_guest_in_its_lowest_form_on_or_just_under_either_face": {"form": "in place of Al, in the outermost plane of a face that ends in Al and Ru", "r²SCAN": {"site_without_the_guest": {"neighbours": "4 Ru at a mean 2.50 Å and 3 Al at a mean 2.88 Å"}, "guest_to_neighbours_A": {"Ru": [2.29, 2.37, 2.43, 2.43], "Al": [2.91, 2.91, 3.02]}, "largest_move_of_the_host_A": 0.15, "guest_Bader_charge_e": -0.62, "change_in_work_function_eV": 0.07, "segregation_energy_eV": -2.32}, "change_in_work_of_separation_eV_per_guest": {"r²SCAN": -1.52, "PBEsol": -1.29, "RPBE": -1.53}, "at_this_coverage": {"r²SCAN": {"J_m2": -0.3, "percent_of_the_clean_work": -7.6}}, "agreement": "The methods agree on the sign. In r²SCAN, PBEsol and RPBE it lowers the work of separation of the boundary. They span 0.24 eV, or 16% of the largest."}, "with_the_guest_left_where_that_cut_finds_it": "the same form", "notes_on_the_results": {"doubts": ["In r²SCAN, PBEsol and RPBE, on the faces, the cell without the guest is magnetic, and the guest can change its moments.", "So its faces are metastable, and the value of a guest that disturbs them is unsure by up to about 0.4 eV."]}}, "structure": {"about": "The lowest form at the boundary, relaxed in r²SCAN, in Å, from the guest outwards. The boundary is normal to z.", "cell": [[6.328, 6.328, 0.0], [-6.328, 6.328, 0.0], [0.0, 0.0, 24.43]], "atoms": "S 0.00 0.00 0.00; Ru 0.00 0.79 -2.05; Ru 0.00 0.80 2.05; Ru 0.00 -2.04 1.25; Ru 0.00 -2.05 -1.26; Ru -1.99 1.47 0.00; Ru 1.99 1.48 0.00; Al -2.17 -0.56 1.72; Al 2.17 -0.56 1.72; Al -2.17 -0.56 -1.73; Al 2.17 -0.56 -1.73; Al 0.00 3.13 0.00; Al 0.00 -1.26 3.68; Al 0.00 -1.26 -3.68; Al -2.08 2.13 2.65; Al -2.08 2.13 -2.65; Al 2.09 2.13 2.65; Al 2.09 2.13 -2.65; Al -2.13 -3.42 0.01; Al 2.14 -3.42 0.00; Al -4.20 0.03 0.00; Al 4.21 0.03 0.00; Ru -2.10 -2.70 2.98; Ru 2.11 -2.70 2.98; Ru -2.10 -2.71 -2.98; Ru 2.11 -2.71 -2.98; Ru -2.09 0.13 4.16; Ru 2.10 0.13 4.16; Ru -2.09 0.12 -4.17; Ru 2.10 0.12 -4.17; Ru 0.00 3.63 2.94; Ru 0.00 3.63 -2.95; Ru 0.00 -4.77 0.00; Ru -4.22 0.87 2.18; Ru -4.21 0.86 -2.18; Ru 4.22 0.87 2.18; Ru 4.22 0.86 -2.18; Ru -4.20 -2.12 -1.26; Ru -4.20 -2.12 1.26; Ru 4.20 -2.12 1.26; Ru 4.20 -2.12 -1.26; Al 0.00 1.57 4.62; Al 0.00 1.57 -4.63; Al 0.00 -4.16 2.63; Al 0.00 -4.17 -2.64; Al -4.22 -1.25 3.68; Al -4.22 -1.25 -3.68; Al 4.22 -1.25 3.68; Al 4.22 -1.25 -3.68; Al 0.00 5.81 -1.67; Al 0.00 5.81 1.67; Ru 0.00 -3.39 5.10; Ru 0.00 -0.57 6.10; Ru 0.00 -3.40 -5.10; Ru 0.00 -0.57 -6.11; Ru -2.11 2.94 5.09; Ru -2.10 2.94 -5.10; Ru 2.11 2.94 5.09; Ru 2.11 2.94 -5.10; Al -2.11 -2.02 5.56; Al 2.11 -2.02 5.56; Al -2.11 -2.02 -5.56; Al 2.11 -2.02 -5.56; Al -4.21 1.56 4.65; Al -4.21 1.56 -4.65; Al 4.22 1.56 4.65; Al 4.22 1.56 -4.65; Al 0.00 4.32 5.55; Al 0.00 4.31 -5.55; Al -2.11 0.87 6.66; Al 2.11 0.87 6.66; Al -2.11 0.87 -6.67; Al 2.11 0.87 -6.66; Ru -4.21 -0.57 6.11; Ru 4.22 -0.57 6.10; Ru -4.21 -0.57 -6.11; Ru 4.22 -0.57 -6.11; Ru 0.00 -6.20 4.15; Ru 0.00 2.24 7.12; Ru 0.00 -6.20 -4.15; Ru 0.00 2.24 -7.12; Al 0.00 -2.71 7.57; Al 0.00 -2.71 -7.57; Ru -2.11 -1.27 8.05; Ru 2.11 -1.27 8.05; Ru -2.11 -1.27 -8.06; Ru 2.11 -1.27 -8.06; Ru -2.11 -4.08 7.12; Ru 2.11 -4.08 7.12; Ru -2.11 -4.08 -7.13; Ru 2.11 -4.08 -7.13; Al 0.00 0.11 8.53; Al 0.00 0.11 -8.53; Al 0.00 -5.46 6.66; Al 0.00 -5.46 -6.66; Al -2.11 3.62 7.57; Al 2.11 3.62 7.57; Al -2.11 3.62 -7.57; Al 2.11 3.62 -7.57; Ru 0.00 5.06 8.05; Ru 0.00 5.06 -8.05; Al -4.22 0.11 8.53; Al 4.22 0.11 8.53; Al -4.22 0.11 -8.54; Al 4.22 0.11 -8.54; Ru -2.11 1.54 9.27; Ru 2.11 1.54 9.27; Ru -2.11 1.54 -9.28; Ru 2.11 1.54 -9.28; Al 0.00 3.05 9.56; Al 0.00 3.05 -9.56; Ru 0.00 -2.00 10.02; Ru 0.00 -2.00 -10.03; Al -2.11 -3.28 9.56; Al 2.11 -3.28 9.56; Al -2.11 -3.28 -9.57; Al 2.11 -3.28 -9.57; Ru 0.00 -4.79 9.27; Ru 0.00 -4.79 -9.28; Al -2.11 -0.63 10.54; Al 2.11 -0.63 10.54; Al -2.11 -0.63 -10.55; Al 2.11 -0.63 -10.55; Ru 0.00 0.97 10.95; Ru 0.00 0.97 -10.95; Ru -4.22 -2.00 10.02; Ru 4.22 -2.00 10.02; Ru -4.22 -2.00 -10.03; Ru 4.22 -2.00 -10.03; Ru -4.22 0.97 10.95; Ru 4.22 0.97 10.95; Ru -4.22 0.97 -10.95; Ru 4.22 0.97 -10.95; Al 0.00 5.69 10.54; Al 0.00 5.69 -10.55; Al 0.00 -1.18 12.21; Al -2.11 2.24 12.21; Al 2.11 2.24 12.21; Ru -2.11 -2.69 12.21; Ru 2.11 -2.69 12.21; Ru 0.00 3.64 12.21; Al 0.00 -4.09 12.21; Al -4.22 -1.18 12.21; Al 4.22 -1.18 12.21"}, "run_times": ["relaxations with the learned potential PET-MAD, which propose the guest's sites, 3 runs (128 to 144 atoms): 39 to 287 s each on 16 vCPUs (AMD EPYC, Intel Xeon).", "r²SCAN relaxation, 8 runs (128 to 144 atoms): 85 to 374 s each on 8 vCPUs (AMD EPYC, Intel Xeon).", "r²SCAN single point, with a search for lower electronic states, in the DFT code, 5 runs (128 to 144 atoms): 162 to 965 s each on 16 vCPUs (AMD EPYC).", "r²SCAN single point, with a search for lower electronic states, in the DFT code, 4 runs (128 to 144 atoms): 35 to 98 s each on one H200.", "PBEsol stresses of the perfect crystal, for its lattice, in the DFT code (2 atoms): 5 s on 16 vCPUs (AMD EPYC).", "PBEsol single point, with a search for lower electronic states, in the DFT code, 2 runs (128 to 144 atoms): 83 to 277 s each on 16 vCPUs (AMD EPYC).", "PBEsol single point, with a search for lower electronic states, in the DFT code, 4 runs (128 to 144 atoms): 17 to 43 s each on one H200.", "RPBE stresses of the perfect crystal, for its lattice, in the DFT code (2 atoms): 5 s on 16 vCPUs (AMD EPYC).", "RPBE single point, with a search for lower electronic states, in the DFT code, 2 runs (128 to 144 atoms): 125 to 305 s each on 16 vCPUs (AMD EPYC).", "RPBE single point, with a search for lower electronic states, in the DFT code (128 atoms): 21 s on one H100.", "RPBE single point, with a search for lower electronic states, in the DFT code, 3 runs (144 atoms): 22 to 46 s each on one H200.", "r²SCAN relaxation (144 atoms): 481 s on 16 vCPUs (AMD EPYC).", "r²SCAN relaxation, 4 runs (144 atoms): 20 to 28 s each on one H200."]}